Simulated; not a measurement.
{"property": "adsorption energy", "adsorbate": "GeMe4", "adsorbate_name": "tetramethylgermane", "adsorbate_formula": "C4H12Ge", "surface": "α-cristobalite SiO₂(101) with 4.9 single silanols per nm²", "series": ["Adsorption of compounds of Ge on α-cristobalite SiO₂(101) with 4.9 single silanols per nm², changing the ligands", "Adsorption of the compounds MMe4 on α-cristobalite SiO₂(101) with 4.9 single silanols per nm², changing the central atom M", "Adsorption of GeMe4 on the metals, nitrides and oxides that meet in selective deposition, changing the surface"], "definition": "The energy of the slab with one adsorbate, less those of the relaxed clean slab and the free adsorbate, so that a negative one means binding. It has no zero-point, thermal or spin–orbit term.", "method": "Plane-wave PAW DFT, with a dipole correction and Gaussian smearing of 0.01 eV, extrapolated to none. r²SCAN+rVV10 relaxed the slabs at a cutoff of 570 eV with the Γ point. rev-vdW-DF2, RPBE-D3, HSE06-D3 and ωB97M-V are self-consistent single points on those structures, at 510 eV (570 for ωB97M-V). D3 is the dftd3 library's, with zero damping for RPBE and Becke–Johnson damping for HSE06. The free adsorbate is in a box, at Γ, relaxed from a conformer that the learned potential OrbMol chose. The DFT code's cutoffs are the middle of a smooth edge, and its single points have its search for lower electronic states. The slab's runs have no spin, and that with the adsorbate was tested for a magnetic state.", "slab": "The slab was cut from the bulk crystal, with two sheets of tetrahedra. Its lowest layers are held at the bulk's places, and their cut bonds are capped with H. Its top was annealed with the learned potential PET-MAD-S 1.6, and r²SCAN+rVV10 then chose among several forms. Its cell has 64 O, 32 Si and 16 H, and one adsorbate on one side, which is 0.61 per nm².", "search": "The learned potential PET-MAD with D3 and another learned potential proposed poses from 240 starts and 48 further moves. DFT took a few steps in 10 trials, and went on to relax 4. The search was for the whole molecule, and didn't look for its reactions, whose products may lie much lower. Starts were put in contact, so a barrier may lie between the gas and a structure here.", "known_errors": "Against 14 measured energies of small molecules on hydroxylated silica, r²SCAN+rVV10 failed our check. It missed them by 0.51 eV on average (95% of their mean), mostly binding too strongly, and changes between like cases by 0.30 eV (326%). The other methods' errors in the energies were 83% in rev-vdW-DF2, 78% in RPBE-D3, 101% in HSE06-D3 and 93% in ωB97M-V. All but one of those cases set a powder against the best site of a small patch of glass, which has deep hollows and strained Si. They leave out additions across a Si–O bond, by a rule made after the first results. On quartz, the one crystal, r²SCAN+rVV10's error was 5%. None of those adsorbates had Ge. In 76 adsorptions of molecules on silicon and, less often, its oxide and nitride, mostly weak ones, the mean differences from our values corrected to CCSD(T) were 8% (0.05 eV) for r²SCAN+rVV10, 10% for rev-vdW-DF2, 12% for ωB97M-V, 15% for RPBE-D3 and 17% for HSE06-D3. In 70 random cases, two searches that were at least as thorough as this one differed by over 0.05 eV in five (by up to 1.2 eV, or about 50%), and in a sixth only one of them found a minimum with the molecule whole. So a lower structure is missed in a few per cent or more. In 25 cases, 1.3 to 2 times the area moved the energy by 0.02 eV on average (1%), and 0.19 at most. In 27 cases on nine crystalline faces, a slab half as thick again moved it by 0.01 eV on average (1%) and 0.08 at most, but on rutile TiO₂(110) the thickness moved it by up to 0.3 eV (12%).", "adsorption_energy_eV": {"r²SCAN+rVV10": -0.44, "rev-vdW-DF2": -0.38, "RPBE-D3": -0.43, "HSE06-D3": -0.51, "ωB97M-V": -0.46}, "agreement": "The 5 functionals agree on the sign. They span 0.13 eV, or 30% of r²SCAN+rVV10's value.", "in_r²SCAN+rVV10": {"geometry": {"about": "A bond here is a distance within 0.4 Å of the sum of two covalent radii, or 0.3 Å with H.", "binding": "No atom of it is within bonding distance of the surface, and it has no ordinary hydrogen bond.", "pair_that_comes_nearest_to_a_bond_ang": {"adsorbate C to surface H": 2.4}, "height_of_its_lowest_C_over_the_outermost_O_ang": 1.16, "its_most_changed_bonds_free_and_adsorbed_ang": {"Ge–C": [[1.952, 1.964], [1.952, 1.95], [1.952, 1.951], [1.952, 1.951]]}, "largest_move_in_the_slab_but_for_H_ang": {"O": 0.27}, "shortest_distance_to_its_periodic_images_ang": 7.97}, "parts_of_the_energy_eV": {"straining_the_slab": 0.05, "straining_the_adsorbate": 0.01, "joining_the_two_in_those_shapes": -0.5}, "rVV10's_term_within_the_whole_eV": -0.27, "bader_charges_e": {"net_on_the_adsorbate's_atoms": 0.03}, "dipole_of_the_free_adsorbate_debye": 0.0, "shift_of_the_vacuum_level_on_adsorption_eV": -0.12, "structure": {"about": "In Å, from the slab's nearest atom, with z along the outward normal.", "cell_ang": [[12.857, 0.0, 0.0], [-2.052, 12.692, 0.0], [0.0, 0.0, 29.0]], "adsorbate": ["Ge 0.92 -3.75 2.02", "C 0.51 -2.07 1.09", "H -0.37 -2.21 0.46", "H 1.35 -1.78 0.47", "H 0.31 -1.30 1.83", "C 1.57 -5.10 0.77", "H 2.55 -4.84 0.40", "H 1.64 -6.07 1.27", "H 0.89 -5.20 -0.08", "C 2.31 -3.39 3.34", "H 3.20 -3.00 2.85", "H 2.59 -4.30 3.87", "H 1.97 -2.66 4.07", "C -0.70 -4.38 2.90", "H -1.47 -4.58 2.15", "H -1.08 -3.63 3.60", "H -0.51 -5.30 3.45"], "nearest_atoms_of_the_slab": ["H 0.00 0.00 0.00", "O -0.61 -3.82 -1.75", "O 3.67 -2.53 -0.74", "H 3.39 -0.14 -0.33", "O -2.20 -5.53 -0.40", "O 0.54 -7.12 -2.17", "O 0.54 -1.46 -2.29", "H -1.82 -6.40 -0.23", "O 1.92 -3.62 -2.43", "O 3.14 -6.96 -1.72", "O -0.17 0.60 -0.74", "O 1.53 -8.70 -0.40", "Si 3.46 -3.24 -2.20", "H 4.58 -2.52 -0.41", "O 4.29 -4.61 -2.29", "Si -1.88 -4.83 -1.83", "Si 0.44 -3.02 -2.69", "Si -0.32 -0.09 -2.20", "Si 1.87 -7.97 -1.81", "O 3.41 0.82 -0.35", "Si 4.18 -6.18 -2.68", "O -1.83 -0.53 -2.55", "H 1.96 -9.54 -0.21"]}}, "orbital_levels_from_the_vacuum_eV": {"about": "A thin slab's edges differ from a thick crystal's, and may be those of either face. An empty level within 1.2 eV of the vacuum is left out.", "r²SCAN+rVV10": {"clean_slab_over_the_whole_zone": {"highest_filled": -8.31, "lowest_empty": -1.59}, "free_adsorbate": {"highest_filled": -7.03}, "with_the_adsorbate_on_the_mesh": {"highest_filled": -7.08, "lowest_empty": -1.47, "shares_of_those_on_the_adsorbate": [0.99, 0.08]}}, "HSE06": {"clean_slab_over_the_whole_zone": {"highest_filled": -9.17, "lowest_empty": -1.4}, "free_adsorbate": {"highest_filled": -7.65}, "with_the_adsorbate_on_the_mesh": {"highest_filled": -7.67, "lowest_empty": -1.3, "shares_of_those_on_the_adsorbate": [0.99, 0.15]}}}, "runs_below": "They are those on the slab with its adsorbate, and any that ran out of memory. The references' had like inputs, and are left out with their warnings. The first steps were stopped after six on purpose, which the DFT code can call a failure.", "run_times": ["relaxations with a learned potential, and not DFT (129 atoms): 48 s on one shared H100.", "search for poses with the learned potential PET-MAD-S 1.6.0 and D3 (129 atoms): 1,625 s on 16 vCPUs (AMD EPYC).", "r²SCAN+rVV10 first steps from several poses in the DFT code, 3 runs (129 atoms): 191 to 522 s each on 8 vCPUs (AMD EPYC).", "r²SCAN+rVV10 relaxation, 4 runs (129 atoms): 42 to 426 s each on 8 vCPUs (AMD EPYC).", "r²SCAN+rVV10 single point, 2 runs (129 atoms): 101 to 186 s each on 8 vCPUs (AMD EPYC).", "rev-vdW-DF2 and RPBE single points (129 atoms): 66 s on 8 vCPUs (AMD EPYC).", "HSE06 single point (129 atoms): 17 s on one H200.", "ωB97M-V single point (129 atoms): 25 s on one H200."]}